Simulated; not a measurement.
{"formula": "Ag2HfAs2O6", "space_group": "C2/m", "property": "relaxed structure and formation energy", "method": {"name": "r²SCAN", "program": "dft", "known_error": "On oxides and halides in our tests, it missed measured formation enthalpies by 0.07 eV per atom and volumes by 1% on average. Its competing phases and elements may have used any of our builds. Put on one zero, their energies agreed within 0.13 meV per atom in nine of ten, but about one magnetic run in fifty ended in another state."}, "notes": ["A learned potential took the relaxation's first steps, and DFT finished it. No distortion of lower symmetry was looked for, except any that an order of spins or orbitals brings, so the crystal may be unstable against one.", "The values with spin–orbit coupling rest on a further run, with no atom moved. All the others leave it out.", "The hull is built from a list of measured and predicted phases of these elements, in the same method. Most of those were relaxed by a learned potential and then loosely by DFT, which in a few left the potential's cell as it was.", "In our tests the cohesive energies of 22 transition metals missed by 0.4 eV per atom on average, and a compound carries its elements' errors in proportion.", "A label such as O1 counts that element's sites, in the structure's order.", "The formation energy is relative to fcc Ag, hcp Hf, black As (not its usual form) and O₂ molecules.", "Our list of phases has no other structure of this formula, so none was compared.", "r²SCAN puts Cu's and Ag's filled d levels too high, so such a compound's gap is typically 0.8 to 1.5 eV too narrow, and can close."], "values": {"formation_energy_eV_per_atom": -1.676, "energy_above_hull_meV_per_atom": 84, "cohesive_energy_eV_per_atom": 4.85, "band_gap_eV": 2.28, "gap_is_direct": false, "least_direct_gap_eV": 3.07, "density_g_per_cm3": 5.72, "volume_Å3_per_atom": 16.89, "magnetic_order": "none", "formation_energy_with_spin_orbit_eV_per_atom": -1.673, "band_gap_with_spin_orbit_eV": 2.27, "least_direct_gap_with_spin_orbit_eV": 3.06, "dimensions_of_bonding": 3, "is_polar": false, "nearest_neighbours_Å": {"As–O": 1.69, "Hf–O": 2.03, "Ag–O": 2.33}, "neighbours": {"Ag": "2 O at 2.33 Å, 1 As at 2.44 Å and 1 Ag at 2.90 Å [AgO₂As, with angles of 75 and 140°]", "Hf": "6 O (2 at 2.03 and 4 at 2.10 Å) [HfO₆ octahedron, angles 85 to 95°]", "As": "3 O (1 at 1.69 and 2 at 1.74 Å) and 1 Ag at 2.44 Å", "O1": "1 As at 1.69 Å and 1 Hf at 2.03 Å (As–O–Hf 145°)", "O2": "1 As at 1.74 Å, 1 Hf at 2.10 Å and 1 Ag at 2.33 Å"}, "shortest_distances_of_other_pairs_Å": {"Ag–Hf": 3.39}, "lowest_mixture_of_other_formulas": [{"formula": "Hf2O(AsO4)2", "space_group": "C2/m", "share_of_atoms": 0.591, "formation_energy_eV_per_atom": -2.492, "structure_is_by_analogy": true}, {"formula": "As2O3", "space_group": "P2_1/c", "share_of_atoms": 0.227, "formation_energy_eV_per_atom": -1.265, "structure_is_from": "the Materials Project"}, {"formula": "Ag", "share_of_atoms": 0.182}], "energy_above_that_mixture_meV_per_atom": 84}, "structure": {"cell": {"a": 8.854, "b": 5.564, "c": 7.805, "beta": 104.88}, "sites": [["Ag", "4i", 0.145, 0, 0.4461], ["Hf", "2a", 0, 0, 0], ["As", "4i", 0.2889, 0, 0.758], ["O", "4i", 0.206, 0, 0.9308], ["O", "8j", 0.0846, 0.2543, 0.2004]], "relaxed_in": "r²SCAN", "before_relaxation": {"source": "a calculated one from the Alexandria database", "space_group": "C2/m", "cell": {"a": 9.011, "b": 5.658, "c": 7.774, "beta": 103.54}, "sites": [["Ag", "4i", 0.1499, 0, 0.4457], ["Hf", "2a", 0, 0, 0], ["As", "4i", 0.2936, 0, 0.7577], ["O", "4i", 0.2038, 0, 0.9304], ["O", "8j", 0.081, 0.2532, 0.1996]]}}, "notes_on_the_results": {"notes": ["Through its 6 O, Hf shares corners with 6 As. Through its 3 O, As shares corners with 3 Hf. That count leaves out Ag.", "No moments survive from a start with parallel spins.", "The band gap is indirect, from Γ to the zone-boundary point k = (1, 0, 0). The least direct gap lies at a point near k = (1, 0.06, 0). Here k is in the reciprocal axes of the conventional cell."]}, "run_times": {"relaxation_and_ground_state": ["The learned potential PET-MAD, first guess at the structure, which DFT may not use (11 atoms): 17 s on 4 vCPUs (AMD EPYC).", "r²SCAN single point, 3 runs (11 atoms): from 10 s (30 k-points) to 16 s (196 k-points) on 4 vCPUs (AMD EPYC), summing to 37 s.", "r²SCAN relaxation (11 atoms, 48 k-points, 7 steps): 16 s on 4 vCPUs (AMD EPYC).", "r²SCAN single point with band energies (11 atoms, 48 k-points, bands at 107 k-points): 8 s on 16 vCPUs (AMD EPYC).", "r²SCAN single point with band energies, 2 runs (11 atoms, 48 k-points): 8 s (bands at 17 k-points) and 9 s (bands at 10 k-points) on 4 vCPUs (AMD EPYC).", "r²SCAN+SOC single point with band energies (11 atoms, 30 k-points, bands at 13 k-points): 9 s on 16 vCPUs (AMD EPYC).", "Together these used 10 vCPU-minutes."]}}